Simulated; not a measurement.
{"material": "rutile TiO₂ with 1 In for Ti and 1 Sb for Ti in 16 formula units, in the lowest arrangement found, stress-free", "wanted": "its energy against competing phases", "series": ["rutile TiO₂ with 1 M for Ti and 1 Sb for Ti in 16 formula units, in the lowest arrangement found, stress-free: M changes", "rutile TiO₂ with n times 1 In for Ti and 1 Sb for Ti, in the lowest arrangement found, stress-free: the share changes", "rutile TiO₂ with 1 In for Ti in 16 formula units, made neutral, in the lowest arrangement found, stress-free: what makes it neutral changes", "rutile TiO₂ with 1 In for Ti and 1 M for Ti in 16 formula units, in the lowest arrangement found, stress-free: M changes"], "method": "Plane-wave PAW DFT in VASP 6.6.1 (a patched build, r10), at 0 K and without spin, in a neutral periodic cell, Ti₁₄InSbO₃₂. It has a cutoff of 600 eV, mostly the GW potentials, a correction for Pulay stress, and 8 k-points, moved a quarter of a step off Γ. The learned potential PET-MAD relaxed all 6 distinct arrangements of the added and missing atoms. It then searched for distortions from 190 shaken starts, and PBEsol relaxed its lowest 6 minima and went on from the lowest. The arrangements had two searches, of which the second and longer favoured symmetric ones, and replaced the first only if PBEsol put it 3 meV per formula unit lower. Each functional relaxed the atoms and the lattice itself, and went on downhill wherever a vibration at Γ was unstable, alone or with a strain, whose stiffness was taken from the learned potential. So only distortions with this cell's period were tried. Each other phase has its own search and relaxations, in a cell and on a k-mesh of its own. The α-PbO₂-type cell had no test of its vibrations in DFT. HSE06's energies are for the r²SCAN+rVV10 structures, as PBEsol's on a fine k-mesh plus the hybrid's change from it on a coarse one.", "definitions": "A formula unit is that of the undoped host, TiO₂, with its share of any added or missing atoms. Energies have no zero-point or thermal part, and no surfaces. A cell's framework is the bonds of the cations on Ti's sites, up to 1.3 times each one's mean length. The cell counts as its phase while it keeps most of the ideal framework's bonds, gains few others, and keeps roughly its shape, so it may be tilted, distorted, or rebuilt around a dopant. Coordinations are Hoppe's effective ones.", "known_errors": ["Against measurements, where the first method is judged by marks that were set beforehand.", "The enthalpy from undoped rutile to anatase, brookite and α-PbO₂-type TiO₂, in r²SCAN+rVV10, PBEsol, the LDA and HSE06: 3 changes are off by 169%, 287%, 240% and 305% of their mean size (mark 50%); the sign is right in 0, 0, 0 and 0 of 3 (mark 100%). That misses.", "Every method here puts undoped anatase, brookite and α-PbO₂-type TiO₂ below rutile, though all three are measured to lie above it.", "In four cases, finer k-meshes moved these energies by up to 1.5 meV per formula unit (6% of that difference), and HSE06's by up to 4 meV (1% of that one).", "A doped cell is one arrangement, and not an average over them. So the arrangement, and the cell's shape, can decide the sign of a change, and of a trend with the share.", "The learned potential slightly favours polar forms. Of the first 135 cells that were searched again from another seed, two ended lower, by 1 and 4 meV per formula unit. "], "the anatase phase's energy over the rutile one's, in meV per formula unit": {"r²SCAN+rVV10": 36.2, "PBEsol": -26.3, "LDA": 4.4, "HSE06": -55.7, "methods_agree_on_the_sign": "no"}, "the α-PbO₂-type phase's energy over the rutile one's, in meV per formula unit": {"r²SCAN+rVV10": -28.2, "PBEsol": -23.9, "LDA": -31.0, "HSE06": -10.0, "methods_agree_on_the_sign": "yes"}, "changes": {"from": "rutile TiO₂, stress-free", "the anatase phase's energy over the rutile one's, in meV per formula unit": {"r²SCAN+rVV10": 40.5, "PBEsol": 36.5, "LDA": 39.0, "HSE06": 35.6, "methods_agree_on_the_sign": "yes"}, "the α-PbO₂-type phase's energy over the rutile one's, in meV per formula unit": {"r²SCAN+rVV10": -1.6, "PBEsol": -1.5, "LDA": -2.5, "HSE06": -3.8, "methods_agree_on_the_sign": "too close to tell"}}, "each_phase_in_r²SCAN+rVV10": {"rutile": {"space_group": "P1", "a_b_c_A": [4.611, 4.612, 2.985], "volume_per_formula_unit_A3": 31.74, "mean_bond_A_and_coordination": {"Ti": [1.955, 5.9], "Sb": [1.971, 6.0], "In": [2.106, 6.0]}, "framework's_bonds": {"ideal": 96, "lost": 0, "new": 0}, "largest_shift_from_an_ideal_site_A": 0.18, "HSE06_gap_eV": 3.41}, "anatase": {"space_group": "P1", "a_b_c_A": [3.792, 3.803, 9.68], "volume_per_formula_unit_A3": 34.91, "mean_bond_A_and_coordination": {"Ti": [1.948, 5.9], "Sb": [1.964, 6.0], "In": [2.1, 5.9]}, "framework's_bonds": {"ideal": 96, "lost": 0, "new": 0}, "largest_shift_from_an_ideal_site_A": 0.18, "HSE06_gap_eV": 3.77}, "α-PbO₂-type": {"space_group": "P1", "a_b_c_A": [4.565, 5.536, 4.929], "volume_per_formula_unit_A3": 31.14, "mean_bond_A_and_coordination": {"Ti": [1.942, 5.5], "Sb": [1.976, 6.0], "In": [2.117, 5.8]}, "framework's_bonds": {"ideal": 96, "lost": 0, "new": 0}, "largest_shift_from_an_ideal_site_A": 0.2, "HSE06_gap_eV": 4.13}}, "run_times": ["a search with the learned potential PET-MAD, 3 runs (48 atoms): 142 to 289 s each on 16 vCPUs (AMD EPYC, Intel Xeon).", "a search with the learned potential PET-MAD, 3 runs (48 atoms): 201 to 497 s each on 32 vCPUs (AMD EPYC).", "PBEsol relaxation in VASP, 24 runs (48 atoms): 187 to 1,672 s each on 32 vCPUs (AMD EPYC, Intel Xeon).", "PBEsol forces on displaced atoms in VASP, 33 runs (48 atoms): 1,520 to 4,501 s each on 32 vCPUs (AMD EPYC, Intel Xeon).", "r²SCAN+rVV10 relaxation in VASP, 11 runs (48 atoms): 541 to 3,140 s each on 32 vCPUs (AMD EPYC, Intel Xeon).", "PBEsol permittivity and Born charges by perturbation theory in VASP, 3 runs (48 atoms): 4,691 to 11,599 s each on 32 vCPUs (AMD EPYC, Intel Xeon).", "r²SCAN+rVV10 forces on displaced atoms in VASP, 29 runs (48 atoms): 1,107 to 4,110 s each on 32 vCPUs (AMD EPYC, Intel Xeon).", "r²SCAN+rVV10 relaxation under constant forces in VASP, 8 runs (48 atoms): 1,830 to 4,478 s each on 32 vCPUs (AMD EPYC).", "r²SCAN+rVV10 levels on a fine mesh in VASP (48 atoms): 1,951 s on 32 vCPUs (AMD EPYC).", "PBEsol relaxation under constant forces in VASP, 6 runs (48 atoms): 793 to 1,390 s each on 32 vCPUs (AMD EPYC, Intel Xeon).", "PBEsol levels on a fine mesh in VASP, 4 runs (48 atoms): 775 to 1,747 s each on 32 vCPUs (AMD EPYC, Intel Xeon).", "LDA relaxation in VASP, 4 runs (48 atoms): 201 to 1,321 s each on 32 vCPUs (AMD EPYC).", "LDA forces on displaced atoms in VASP, 5 runs (48 atoms): 763 to 2,770 s each on 32 vCPUs (AMD EPYC, Intel Xeon).", "LDA permittivity and Born charges by perturbation theory in VASP (48 atoms): 4,422 s on 32 vCPUs (AMD EPYC).", "LDA relaxation under constant forces in VASP, 3 runs (48 atoms): 1,024 to 1,254 s each on 32 vCPUs (AMD EPYC).", "LDA levels on a fine mesh in VASP (48 atoms): 789 s on 32 vCPUs (Intel Xeon).", "HSE06 single point in VASP, 3 runs (48 atoms): 1,470 to 2,149 s each on 32 vCPUs (AMD EPYC, Intel Xeon).", "dielectric-dependent hybrid single point in VASP (48 atoms): 1,996 s on 32 vCPUs (AMD EPYC)."]}